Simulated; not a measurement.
{"film": "amorphous InGaZnO₄ (cooled at 3 K/ps)", "defect": "a proton", "series": "Protons in whole cells of amorphous In–Ga–Zn oxides, from film to film", "method": "Plane-wave PAW DFT in our DFT code, at the one k-point (¼, ¼, ¼) and at the film's own fixed lattice. r²SCAN found the structures, with the middle of a smooth cutoff at 330 eV in the searches and then at 540 eV. HSE06, DD-PBE0 and HISS are single points at those structures, at 510 eV. DD-PBE0 has 1/ε∞ = 0.275 of exact exchange, by the film's calculated ε∞, and HISS is a double range-separated hybrid. An even number of electrons was relaxed without spin, and then tested for a lower magnetic state in r²SCAN, but not in the hybrids. \"HSE06, relaxed\" has each structure converged again in HSE06. The search alone was at the k-point (½, ½, ½). A site is named by the metals about its O in the perfect film. The proton was relaxed from three starts on every O, and from more on the lower ones, with no anneal of the film. The hydride was relaxed in holes throughout the cell, and again about the lowest. A minimum or a hop wasn't kept if its atoms that move over 0.5 Å are 20 or more, and form a chain across the cell, and so join their own images. A glass can relax for good when it's disturbed. So at low or limiting minima the defect was undone and the film relaxed, and any gain of over 0.05 eV was added back there, and at each minimum that is nearer to that film than to the first. That test can miss a gain, so a low site may still owe some of its depth to one. It can also find a gain that a form hadn't taken, which puts that form too high. At −1, H was also searched throughout the cell as a hydroxyl beside two electrons that metals trap, mostly by drawing two metals together as the O between them made way. That search was at (¼, ¼, ¼), and passed over any form whose undoing left the glass itself lower. Each such form has its own correction for images. It had no hops, so how fast it arises is unknown. Hops between those minima were then tried in rounds, the likeliest to carry the flow first, by nudged elastic bands or from guessed saddles, and each saddle was converged and relaxed down both sides. It gets the lesser of their gains, and lies no lower than either. A converged elastic band also joins its own ends, at its top, and a low one that failed to was run longer, with twice the images. A band can step over a narrow saddle or a gain, or pass through a minimum or a hop that spans the cell, and so may join its ends too low. The search paired only minima whose O lie within 3.5 Å in the perfect film, and tried at most two hops between two O. But the film can shift two O together, so a last stage also allowed pairs whose O lie further apart, and any hop that was guessed to be low. It tried those that were likely to lower the way across, in up to six rounds. The long-range barrier is the top of the lowest way that was found from a site to its own periodic image, over the cell's lowest site, without the zero-point energy. The diffusivity D is that of one defect in equilibrium on the whole periodic network, as the mean of three axes. The search aims at the lowest way in any direction, so D is often that of one channel, which repeats from cell to cell. Rates are from harmonic transition-state theory with quantum modes and no thermal expansion, times Skodje and Truhlar's tunnelling factor for a parabolic barrier. A prefactor is one saddle's rate divided by exp(−barrier/kT), so it includes the zero-point energy, which the barrier leaves out. Every method's rate has r²SCAN's prefactor, in which any other mode within 15 cm⁻¹ of zero counts as 15. The modes are the whole cell's, at the search's settings. A site's share of the time includes its vibrations' free energy, and a rate from the lowest site counts only for that site's share. Only the sites and saddles that matter most were converged at 540 eV, and have their own hybrids and modes. The rest keep the search's energies, moved as those moved on average, though a hybrid can reorder them by a few tenths of an eV. A linear fit of ours, of the hybrids' energies to interatomic distances, then picked any further minima of charge +1 that a hybrid might put under the lowest, and up to three of those were converged too. One was passed over if it lay in another relaxed film, or if its own or a neighbour's undoing showed a gain in r²SCAN, or by that fit one of over half its depth in a hybrid. No value is the fit's. It also picked saddles to converge, where their assumed heights made a hybrid's way across seem too low or too high. A step's free energy is never taken as lower than that of either end. Where unconverged minima more than halved D in that way, the weightiest were converged too. A missed hop would make D too low, and a missed deeper site too high. A real film also has rarer and deeper sites than one cell, and other defects that trap, so fewer defects should move more slowly there. A formation energy has the Fermi level at the same method's conduction edge, with the atoms at rest, counts O from ½O₂ and H from ½H₂, and has Kumagai and Oba's correction for a charge's images, as the mean over the cell's converged structures at that charge. The level is the Fermi level at which the lowest forms that were found at the two charges tie, wherever they lie in the cell. It's counted from that edge, so one in the gap is negative. D at the edge is for the Fermi level at the conduction edge, if the proton freely becomes the cell's lowest hydride or, where that was searched, its lowest hydroxyl beside two trapped electrons, which are assumed not to move. It counts H's own three modes in each. A hydride can in fact hop, which may raise it by several decades where the (+1/−1) level is in the gap, while a lower form at −1 would lower it. In, Ga and Zn count as bonded to O within 2.65, 2.35 and 2.5 Å, and to H within 2.45, 2.2 and 2.25. A bond to O is broken or made if it passes that by 0.15 Å on both sides.", "film's_making": "The film is modelled by 8 cubic, periodic and stoichiometric cells of 168 atoms, with no surface and no hydrogen of their own. A learned potential cooled each from a melt, at 3 K/ps from 1,900 to 700 K, at no pressure. r²SCAN relaxed the cells to zero pressure, though a cube keeps a shear stress of about 1 GPa, and aged them: it put a vacancy (neutral, and +2) or a proton at each O, or a hydride beside each metal atom, relaxed, undid that and relaxed again, and kept any form that was over 0.04 eV lower with no O–O or metal–metal bond. A wider search can still find lower ones. A sputtered or ALD film isn't made so, and its structure may differ.", "known_errors": "In six cells of different compositions, r²SCAN's search went on with more starts at every O and about 70% more hops, but within its limits on which minima it pairs. That moved the barrier by at most 0.04 eV (3%), and D at 300 °C by at most 0.4 of a decade. An anneal by a learned potential, of 32 ps at up to 900 K, then led to a deeper site in two, by 0.12 and 0.18 eV (9 and 15% of the barrier, and about a decade in D), or in all six, by up to 0.5, if changes that span the cell count. In 14 cells the lowest site and the two weightiest saddles were converged again in a cell eight times as large, in r²SCAN at the lower cutoff and with no new search. The heights of 27 saddles moved by 0.12 eV (root mean square; 9% of the mean barrier), and by up to 0.3, while 1 didn't converge. None of those cells was of lowered density. Some of a site's depth in a hybrid may be a gain of the film's that r²SCAN lacks. The remaining tests were of single hops in such films. At the full cutoff and with opposite finite differences, 12 hops' r²SCAN prefactors moved by 0.08 of a decade (root mean square; 20%), but the harmonic approximation itself wasn't tested. At the same structures, 31 r²SCAN barriers differed in VASP by 0.05 eV (root mean square; 6%). Against the RPA at the same structures, 36 barriers of defects with H were on average 12% lower in r²SCAN, and 7 to 8% in HSE06 and DD-PBE0, while HISS's scattered by 12%. For 24 of bare vacancies, the root mean square difference was 5% in HSE06 and DD-PBE0, 10% in r²SCAN and 14% in HISS.", "lab_check": "For H⁺ in crystalline In₂O₃, HSE06's diffusivity at 450 °C was 6 times the measured one, within our bar of 30 times, but its activation energy was 44% (0.21 eV) too high, which misses our bar of 25%. In amorphous InGaZnO₄, HSE06's diffusivity (a geometric mean of eight cells) was off from four measured ones by a factor of 12 (from the logarithms' root mean square), within the bar of 30, being about 12 times too low at 100 °C and 19 times too high at 400. Its activation energy was 54% (0.44 eV) over the slope through those four, which misses the bar of 25%, and the other methods' were 46 to 68% over. The search was widened after the first comparison, in which HSE06 had a factor of 14 and 61%. The four are from one study, by way of a later paper's figure, of films rich in H whose ratio we took to be 1:1:1, and don't lie on one line: deuterium's slope up to 200 °C is 0.89 eV, and H's from 300 °C is 1.29. In crystalline ZnO, where we set no bar as measured slopes disagree, HSE06's diffusivity at 300 °C was about 85 times two measured ones, which traps may lower. Models of films' anneals and transistors' drift that were built on like calculations have missed their tests against measurements.", "cell": {"name": "cell 2", "atoms": "In24 Ga24 Zn24 O96", "side_Å": 12.95, "film's_density_g/cm³": 5.88, "defects_per_cm³": "5e+20"}, "search": "432 relaxations and 439 tried hops (34 of them in the last stage) gave 408 minima and 366 saddles that were kept. Of those, 5 sites and 17 tops were converged at 540 eV and kept, which in r²SCAN at 300 °C have 98% of the defect's time and 44% of the resistance. The main ones are given.", "lowest_sites": [{"site": "O 83 (In2Zn2)", "hydrogen": [{"nearest_O_Å": 0.99, "next_O_Å": 1.69, "between_those_O_Å": 2.67, "nearest_O's_metals": "Zn at 1.93 Å (4 O), In at 2.11 Å (5 O)", "Bader_charge_e": 0.63}], "film's_change": {"furthest_move": "Zn by 1.64 Å", "move_over_0.5_Å": "2 Zn, 1 In, 1 Ga and 1 O", "bonds_broken": "1 In–O, 1 Ga–O and 4 Zn–O", "bonds_made": "1 In–O, 1 Ga–O and 3 Zn–O"}, "over_the_lowest_eV": {"r²SCAN": 0.0, "HSE06": 0.0, "DD-PBE0": 0.0, "HISS": 0.0, "HSE06, relaxed": 0.0}, "share_of_the_defect's_time_in_r²SCAN": {"100 °C": "32%", "400 °C": "24%"}}, {"site": "O 83 (In2Zn2)", "hydrogen": [{"nearest_O_Å": 0.991, "next_O_Å": 1.67, "between_those_O_Å": 2.65, "nearest_O's_metals": "Zn at 1.93 Å (4 O), In at 2.11 Å (5 O)", "Bader_charge_e": 0.63}], "film's_change": {"furthest_move": "Zn by 1.29 Å", "move_over_0.5_Å": "2 Zn, 1 In, 1 Ga and 1 O", "bonds_broken": "1 In–O, 1 Ga–O and 3 Zn–O", "bonds_made": "1 In–O, 2 Ga–O and 2 Zn–O"}, "over_the_lowest_eV": {"r²SCAN": 0.01, "HSE06": 0.02, "DD-PBE0": 0.02, "HISS": 0.04, "HSE06, relaxed": 0.0}, "share_of_the_defect's_time_in_r²SCAN": {"100 °C": "56%", "400 °C": "48%"}, "notes": ["Converging it again in HSE06 moved an atom by 0.4 Å, to the same structure as another site, so the two count once in relaxed HSE06."]}, {"site": "O 83 (In2Zn2)", "hydrogen": [{"nearest_O_Å": 0.991, "next_O_Å": 1.7, "between_those_O_Å": 2.68, "nearest_O's_metals": "Zn at 1.94 Å (4 O), In at 2.11 Å (5 O)", "Bader_charge_e": 0.63}], "film's_change": {"furthest_move": "Zn by 1.68 Å", "move_over_0.5_Å": "2 Zn, 1 In and 1 O", "bonds_broken": "1 In–O and 4 Zn–O", "bonds_made": "1 In–O and 3 Zn–O"}, "over_the_lowest_eV": {"r²SCAN": 0.06, "HSE06": 0.04, "DD-PBE0": 0.03, "HISS": 0.0, "HSE06, relaxed": 0.03}, "share_of_the_defect's_time_in_r²SCAN": {"100 °C": "11%", "400 °C": "21%"}}], "lowest_way_across_in_r²SCAN": {"steps": 22, "sites": "O 84 (In2GaZn), O 119 (In2Ga), O 165 (InZn2), O 137 (InGaZn2), O 160 (InGaZn), O 105 (In3), O 148 (In2Ga), O 86 (In2Ga), O 156 (InGaZn), O 122 (GaZn2), O 156 (InGaZn), O 149 (InZn3), O 130 (In2GaZn), O 84 (In2GaZn)"}, "limiting_steps": [{"step": "the proton turns on its O", "top": "a saddle", "sites": ["In2GaZn"], "H_moves_Å": 2.54, "film's_change": {"furthest_move": "O by 0.63 Å", "move_over_0.5_Å": "2 O", "bonds_broken": "1 In–O and 1 Zn–O", "bonds_made": "1 Zn–O"}, "hydrogen": [{"nearest_O_Å": 0.967, "next_O_Å": 1.9, "between_those_O_Å": 2.77, "nearest_O's_metals": "In at 2.17 Å (7 O), In at 2.24 Å (6 O), Zn at 2.42 Å (5 O)", "Bader_charge_e": 0.54}], "atoms_within_3.5_Å_of_the_moving_H_xyz": "H 0.00 0.00 0.00; O 0.23 0.94 -0.09; O 0.48 -1.81 -0.33; Ga -0.98 -1.68 0.87; In 1.78 0.21 -1.43; O -1.44 -0.28 1.97; In -1.03 1.75 1.57; Zn -0.62 -2.10 -1.85; O -2.30 -1.82 -0.50; Zn 1.95 1.79 1.38; O 3.01 -0.73 0.06; O 0.54 -0.81 -2.95; O 0.75 1.45 2.77; O -2.38 2.36 0.02; O 2.52 2.19 -0.42", "imaginary_wavenumber_cm⁻¹": 266, "over_the_lowest_site_eV": {"r²SCAN": 1.23, "HSE06": 1.19, "DD-PBE0": 1.15, "HISS": 0.98, "HSE06, relaxed": 1.18}, "prefactor_from_r²SCAN's_lowest_site_THz": {"100 °C": 18.0, "200 °C": 23.0, "300 °C": 27.0, "400 °C": 30.0}, "share_of_the_network's_resistance_in_r²SCAN": {"100 °C": "14%", "400 °C": "3%"}, "sets_the_barrier_in": ["r²SCAN"]}, {"step": "the proton moves to another O", "top": "a saddle", "sites": ["In2Ga", "In2Ga"], "H_moves_Å": 1.58, "film's_change": {"furthest_move": "In by 1.09 Å", "move_over_0.5_Å": "1 In", "bonds_broken": "1 In–O and 1 Zn–O", "bonds_made": "2 In–O"}, "hydrogen": [{"nearest_O_Å": 1.104, "next_O_Å": 1.36, "between_those_O_Å": 2.41, "nearest_O's_metals": "Ga at 1.88 Å (4 O), In at 2.17 Å (5 O), In at 2.41 Å (6 O)", "Bader_charge_e": 0.62}], "atoms_within_3.5_Å_of_the_moving_H_xyz": "H 0.00 0.00 0.00; O -0.38 1.03 0.09; O 0.14 -1.31 0.36; Ga 0.76 1.60 1.47; In -2.22 -0.46 0.51; Ga 1.09 -1.50 1.92; O 2.34 0.07 -1.45; In 1.86 -1.90 -0.90; O -1.73 0.12 2.34; O 1.39 0.26 2.61; In -1.34 2.25 -1.42; O -1.23 0.68 -2.73; O 1.96 2.58 0.57; O -2.73 -1.74 -0.96; O -3.10 1.16 -0.92", "imaginary_wavenumber_cm⁻¹": 346, "over_the_lowest_site_eV": {"r²SCAN": 1.23, "HSE06": 1.32, "DD-PBE0": 1.34, "HISS": 1.45, "HSE06, relaxed": 1.32}, "prefactor_from_r²SCAN's_lowest_site_THz": {"100 °C": 370.0, "200 °C": 210.0, "300 °C": 150.0, "400 °C": 120.0}, "share_of_the_network's_resistance_in_r²SCAN": {"100 °C": "6%", "400 °C": "8%"}, "sets_the_barrier_in": ["HSE06", "DD-PBE0", "HISS", "HSE06, relaxed"]}, {"step": "the proton moves to another O", "top": "a saddle", "sites": ["In2Zn2", "InGaZn"], "H_moves_Å": 2.14, "film's_change": {"furthest_move": "Zn by 0.79 Å", "move_over_0.5_Å": "1 Zn", "bonds_broken": "1 Zn–O"}, "hydrogen": [{"nearest_O_Å": 1.207, "next_O_Å": 1.34, "between_those_O_Å": 2.54, "nearest_O's_metals": "Ga at 1.94 Å (4 O), Zn at 2.11 Å (4 O), In at 2.15 Å (5 O)", "Bader_charge_e": 0.6}], "atoms_within_3.5_Å_of_the_moving_H_xyz": "H 0.00 0.00 0.00; O -0.95 0.20 0.72; O 1.05 -0.03 -0.83; In 1.95 1.33 0.56; O 1.91 -0.60 1.59; Zn -1.07 2.31 0.55; In -2.40 -0.94 -0.40; O -1.31 -1.09 -2.17; O -0.49 2.41 -1.29; O -1.08 -2.61 0.13; Zn 2.65 -1.20 -0.37; Ga -1.52 -0.10 2.55; In 0.68 -2.46 1.55; O 0.63 2.47 1.62; Zn 0.99 0.00 -2.90; In 0.09 -2.77 -1.69; O 1.72 -2.89 -0.33; In -1.88 1.23 -2.53; O -0.65 -1.63 2.98", "imaginary_wavenumber_cm⁻¹": 1210, "over_the_lowest_site_eV": {"r²SCAN": 1.47, "HSE06": 1.52, "DD-PBE0": 1.54, "HISS": 1.67, "HSE06, relaxed": 1.52}, "prefactor_from_r²SCAN's_lowest_site_THz": {"100 °C": 9700.0, "200 °C": 2600.0, "300 °C": 1300.0, "400 °C": 810.0}, "share_of_the_network's_resistance_in_r²SCAN": {"100 °C": "7%", "400 °C": "5%"}}], "long-range_barrier_eV": {"r²SCAN": 1.23, "HSE06": 1.32, "DD-PBE0": 1.34, "HISS": 1.45, "HSE06, relaxed": 1.32}, "its_range_across_methods": {"eV": 0.21, "percent_of_their_mean": 16}, "that_barrier_plus_the_lowest_site's_formation_energy_eV": {"r²SCAN": 0.09, "HSE06": 0.36, "DD-PBE0": 0.77, "HISS": 0.86, "HSE06, relaxed": 0.39}, "level_(+1/−1)_between_the_lowest_forms,_with_H⁻_alone_at_−1,_from_the_conduction_edge_eV": {"r²SCAN": 1.12, "HSE06": 0.94, "DD-PBE0": 0.53, "HISS": 0.52, "HSE06, relaxed": 0.91}, "that_level_with_the_lower_of_H⁻_and_a_hydroxyl_beside_two_trapped_electrons_eV": {"r²SCAN": 0.91, "HSE06": 0.73, "DD-PBE0": 0.34, "HISS": 0.42, "HSE06, relaxed": 0.69}, "methods_agree_on_that_one's_sign": true, "diffusivity": {"100 °C": {"log10_of_D_in_cm²/s": {"r²SCAN": -17.6, "HSE06": -18.2, "DD-PBE0": -18.3, "HISS": -19.6, "HSE06, relaxed": -17.9}, "range_in_decades": 2.0, "log10_of_D_at_the_edge": "the same", "proton's_over_deuteron's_in_r²SCAN": 1.7}, "200 °C": {"log10_of_D_in_cm²/s": {"r²SCAN": -14.1, "HSE06": -14.7, "DD-PBE0": -14.7, "HISS": -15.6, "HSE06, relaxed": -14.4}, "range_in_decades": 1.6, "log10_of_D_at_the_edge": "the same", "proton's_over_deuteron's_in_r²SCAN": 1.6}, "300 °C": {"log10_of_D_in_cm²/s": {"r²SCAN": -11.8, "HSE06": -12.3, "DD-PBE0": -12.3, "HISS": -13.1, "HSE06, relaxed": -12.1}, "range_in_decades": 1.3, "log10_of_D_at_the_edge": "the same", "proton's_over_deuteron's_in_r²SCAN": 1.4}, "400 °C": {"log10_of_D_in_cm²/s": {"r²SCAN": -10.2, "HSE06": -10.7, "DD-PBE0": -10.7, "HISS": -11.3, "HSE06, relaxed": -10.4}, "range_in_decades": 1.1, "log10_of_D_at_the_edge": "the same", "proton's_over_deuteron's_in_r²SCAN": 1.4}}, "Arrhenius_fit_of_D": {"activation_energy_eV": {"r²SCAN": 1.22, "HSE06": 1.26, "DD-PBE0": 1.26, "HISS": 1.38, "HSE06, relaxed": 1.25}, "log10_of_D0_in_cm²/s": {"r²SCAN": -1.0, "HSE06": -1.3, "DD-PBE0": -1.2, "HISS": -1.0, "HSE06, relaxed": -1.1}}, "notes": ["In the search, the defect was undone at 106 minima of charge +1, and gains of up to 0.08 eV were added back at 13 of all 408.", "Of the minima that the fit picked, 1 was passed over for a likely gain of the film's, which wasn't added back.", "At 1 of these sites and saddles the modes failed, or didn't suit a minimum or a saddle, so the others' stand in."], "run_times": ["rough r²SCAN relaxations of a search, in our DFT code, 98 runs (168 atoms): 49 to 263 s each on 4 vCPUs (AMD EPYC, Intel Xeon).", "rough r²SCAN searches for saddles, from guesses or nudged elastic bands, with their descents, in our DFT code, 135 runs (169 atoms): 649 to 4,019 s each on 4 vCPUs (AMD EPYC, Intel Xeon).", "rough r²SCAN nudged elastic bands with twice the images, and their saddles and descents, in our DFT code, 3 runs (169 atoms): 744 to 1,561 s each on 8 vCPUs (AMD EPYC).", "rough r²SCAN searches for saddles, from guesses or nudged elastic bands, with their descents, in our DFT code, 34 runs (169 atoms): 55 to 1,713 s each on 8 vCPUs (AMD EPYC, Intel Xeon).", "rough r²SCAN relaxations of a search, in our DFT code, 15 runs (168 atoms): 44 to 257 s each on 8 vCPUs (AMD EPYC, Intel Xeon).", "r²SCAN relaxation and single point, in our DFT code, 5 runs (169 atoms): 12 to 25 s each on one H200.", "single points in HSE06, DD-PBE0, HISS, with the search for lower states, in our DFT code, 17 runs (169 atoms): 37 to 55 s each on one H200.", "HSE06 relaxation and single point, in our DFT code, 5 runs (169 atoms): 23 to 31 s each on one H200.", "the whole cell's rough r²SCAN force constants, by finite differences, in our DFT code, 17 runs (169 atoms): 127 to 170 s each on one H200.", "r²SCAN saddle search and single point, in our DFT code, 12 runs (169 atoms): 13 to 23 s each on one H200.", "HSE06 saddle search and single point, in our DFT code, 12 runs (169 atoms): 26 to 42 s each on one H200.", "the molecule H₂ in each method, in our DFT code (2 atoms): 149 s on 8 vCPUs (AMD EPYC).", "r²SCAN saddle search and single point, in our DFT code, 4 runs (169 atoms): 275 to 474 s each on 8 vCPUs (AMD EPYC, Intel Xeon).", "single points in HSE06, DD-PBE0, HISS, with the search for lower states, in our DFT code, 5 runs (169 atoms): 39 to 58 s each on one H100.", "HSE06 saddle search and single point, in our DFT code, 4 runs (169 atoms): 33 to 39 s each on one H100.", "the whole cell's rough r²SCAN force constants, by finite differences, in our DFT code, 4 runs (169 atoms): 162 to 190 s each on one H100.", "r²SCAN relaxation and single point, in our DFT code (169 atoms): 277 s on 8 vCPUs (Intel Xeon).", "HSE06 relaxation and single point, in our DFT code (169 atoms): 27 s on one H100."]}